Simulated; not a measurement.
{"formula": "Sc6Cu2Ga", "space_group": "Immm", "property": "Bader charges", "method": {"name": "r²SCAN, with Bader's analysis of the density", "program": "our DFT code", "known_error": "In our tests on over 100 crystals, our DFT code's and VASP's mean charges of an element differed by 0.01 e in the median, and by about 0.3 e at most, in perchlorates, where our DFT code's match a calculation with all the electrons."}, "notes": ["Sites are numbered by element in the order of the structure's list, and are given only where an element's atoms differ by 0.05 e or more.", "A Bader charge is not an oxidation state: in a salt it's usually smaller, and in an alloy it also counts how the atoms share the space.", "Our own script averages the atoms' charges, and gives any maximum of the density on a bond between two like atoms of a non-metal or metalloid to those atoms.", "Electrons between the atoms, as in an electride, count as an atom's unless the density has a maximum there."], "caution": "The crystal's structure or ground state is in some doubt; see the notes after the results.", "values": {"mean_charges_e": {"Sc": 1.1, "Cu": -2.06, "Ga": -2.49}, "charges_of_unlike_sites_e": {"Sc1": 1.23, "Sc2": 0.79, "Sc3": 1.28, "Cu1": -1.97, "Cu2": -2.15, "Ga1": -2.33, "Ga2": -2.65}, "mean_basin_volumes_Å3": {"Sc": 15.7, "Cu": 26.0, "Ga": 36.2}}, "structure": {"cell": {"a": 8.872, "b": 8.946, "c": 9.205}, "sites": [["Sc", "8l", 0, 0.2126, 0.1773], ["Sc", "8m", 0.2975, 0, 0.237], ["Sc", "8n", 0.3181, 0.2779, 0], ["Cu", "4e", 0.1405, 0, 0], ["Cu", "4i", 0, 0, 0.3712], ["Ga", "2b", 0, 0.5, 0.5], ["Ga", "2d", 0.5, 0, 0.5]], "relaxed_in": "r²SCAN", "starting_structure": "a calculated one from the Alexandria database"}, "ground_state": {"method": "r²SCAN", "program": "our DFT code", "energy_above_hull_meV_per_atom": 37, "magnetic_order": "ferromagnetic", "kind_of_order_is_decided_in_this_method": false}, "notes_on_the_results": {"notes": ["The remaining notes are on the crystal's structure and ground state.", "The magnetic order is undecided, since the lowest states are too close to rank with confidence. DFT often gives a metal weak moments that the real one lacks, so this one's may not be real."]}, "run_times": {"this_property": ["Our DFT code, r²SCAN single point with Bader charges (18 atoms, 256 k-points, spin-polarised): 78 s on 16 vCPUs (Intel Xeon)."]}}